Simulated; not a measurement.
{"material": "amorphous Si₇₆Al₂₄ oxide", "family": "silicate glasses and oxynitrides", "design": {"base": "Si", "second": "Al", "second_percent": 24, "third": null, "third_percent": 0, "fourth": null, "fourth_percent": 0, "nitrogen": 0}, "nominal_atomic_percent": {"Al": 8.33, "O": 65.28, "Si": 26.39}, "method": "One cell of this glass, which learned potentials quenched from the melt and DFT then relaxed. One cell's values scatter about the glass's. Springs kept the hot anions from pairing. So fast a quench leaves more disorder than a real glass has, and the composition may really crystallise or unmix. VASP then calculated the cells in r²SCAN+rVV10 at one k-point, without spin. A learned potential proposes how the ions follow a strain or a field, and directions in which it slides are pinned. That can leave one cell's modulus a fifth too high. The moduli are Voigt's averages, an upper bound. Neighbours are counted within 1.32 times the cation's usual distance to its three nearest anions, and their means are over the cations. The mean bond length averages each kind of bond's median. The formation energy is from the elements' crystals and molecules, with no correction. The electrons' responses are plain r²SCAN's. The spectrum is of independent electrons on a finer mesh, with the empty bands raised by HSE06's shift. Tauc's line is fitted where α is 30,000 to 200,000 per cm, and no gap is given where it ends well below the cells' lowest transitions. The index is at 633 nm, from ε∞ in a finite field, with that spectrum's dispersion.", "check_against_measurements": {"summary": "Against measurements on dense films and bulk glasses of oxides and oxynitrides, this method's mean error, and its root-mean-square error in a change, were: density 1% low and 5% (45 cases); Young's modulus 18% low and 21% (29 cases); index 1% high and 3% (34 cases); dielectric constant κ 3% low and 37% (76 cases); Tauc gap 13% low and 23% (31 cases, and 1 with no value). Over amorphous materials of all sorts, they were 1% high and 2% for 50 bond lengths, and 1% high and 13% for 53 coordination numbers. No formation energy or thermal conductivity was compared.", "properties": {"density": {"bar": "met", "least_change_taken_as_resolved": "12%"}, "Young's modulus": {"bar": "missed, with an error in a change of 21% (23% among films), against a bar of 11% and 64% for predicting no change", "least_change_taken_as_resolved": "26%"}, "refractive index": {"bar": "missed, with an error in a change of 4.1% among films, against a bar of 3.5% and 19% for predicting no change", "least_change_taken_as_resolved": "7%"}, "dielectric constant κ": {"bar": "missed, with an error in a change of 37% (45% among films), against a bar of 15% and 90% for predicting no change", "least_change_taken_as_resolved": "45%"}, "Tauc gap": {"bar": "missed, with an error in a change of 23%, against a bar of 9% and 39% for predicting no change", "least_change_taken_as_resolved": "26%"}, "mean bond length": {"bar": "missed, with an error in a change of 2.7% among films, against a bar of 2% and 22% for predicting no change", "least_change_taken_as_resolved": "4%"}, "mean coordination number": {"bar": "missed, with an error in a change of 13% (15% among films), against a bar of 10% and 69% for predicting no change", "least_change_taken_as_resolved": "17%"}}}, "atoms_in_the_cell": {"Al": 8, "O": 64, "Si": 26}, "density_g_per_cm3": 2.371, "youngs_modulus_gpa": 77.917, "mean_coordination": 4.0, "mean_bond_length_angstrom": 1.65, "formation_energy_ev_per_atom": -2.972, "static_dielectric_constant": 4.364, "refractive_index": 1.504, "tauc_gap_ev": 6.679, "bulk_modulus_gpa": 49.719, "shear_modulus_gpa": 31.448, "electronic_dielectric_constant": 2.236, "hse06_gap_between_levels_at_gamma_ev": 6.172, "failures": [], "structure_from_the_learned_potential": {"cubic_cell_side_angstrom": 11.143, "positions_angstrom": {"Al": [[1.675, 5.223, 7.645], [5.232, 9.452, 9.527], [11.004, 10.042, 8.431], [8.712, 6.302, 2.479], [8.551, 8.013, 5.119], [10.743, 7.748, 3.534], [1.083, 1.306, 8.742], [3.835, 10.011, 5.626]], "O": [[2.4, 2.382, 1.637], [10.456, 1.193, 0.601], [10.129, 9.145, 4.501], [9.421, 6.718, 4.164], [11.141, 4.942, 7.618], [2.247, 3.593, 3.996], [9.827, 7.745, 1.971], [0.902, 7.198, 0.617], [2.707, 6.796, 8.081], [2.765, 1.044, 8.652], [3.741, 9.234, 8.642], [4.758, 9.552, 4.299], [8.78, 2.021, 2.726], [8.544, 0.069, 4.489], [5.007, 6.975, 4.057], [7.219, 8.499, 4.192], [11.014, 0.571, 5.087], [2.228, 5.677, 5.993], [4.735, 2.677, 9.145], [6.262, 4.365, 0.289], [5.169, 2.598, 1.901], [7.911, 2.536, 5.191], [3.839, 1.011, 10.991], [1.694, 5.032, 1.919], [10.728, 9.528, 0.364], [0.416, 11.124, 9.781], [3.293, 7.35, 1.497], [2.616, 4.243, 8.714], [10.524, 0.083, 2.737], [0.537, 0.245, 7.405], [1.059, 8.83, 8.143], [4.116, 1.839, 4.342], [5.454, 6.867, 0.048], [5.098, 5.234, 9.225], [6.796, 1.704, 7.404], [1.212, 7.308, 3.208], [3.737, 4.037, 11.14], [6.627, 4.174, 6.877], [4.569, 9.27, 11.099], [4.767, 0.022, 6.527], [8.336, 8.025, 6.81], [9.754, 4.547, 9.796], [1.95, 1.974, 5.99], [0.089, 2.868, 2.563], [6.769, 8.794, 9.018], [9.793, 7.214, 10.476], [7.091, 5.943, 2.81], [7.215, 10.365, 7.114], [7.616, 5.975, 9.934], [3.997, 3.586, 6.196], [3.975, 0.347, 2.299], [9.09, 5.387, 1.054], [1.665, 11.096, 0.959], [5.708, 4.5, 4.507], [4.629, 5.085, 2.247], [9.011, 3.28, 7.53], [2.205, 10.536, 5.456], [4.852, 6.052, 6.523], [3.238, 8.319, 6.341], [0.073, 2.637, 8.852], [5.683, 8.47, 2.086], [5.382, 0.138, 9.006], [6.412, 1.024, 3.484], [9.349, 9.687, 8.518]], "Si": [[2.952, 0.912, 1.179], [7.647, 2.917, 6.761], [7.876, 1.465, 3.978], [4.936, 1.447, 3.016], [6.062, 0.284, 7.402], [1.855, 6.682, 1.844], [5.643, 5.647, 3.375], [6.133, 5.645, 10.415], [7.938, 9.135, 7.929], [9.066, 5.733, 10.625], [1.606, 3.511, 2.507], [3.075, 2.778, 5.127], [1.222, 0.524, 5.942], [10.061, 10.772, 4.221], [3.983, 4.081, 9.514], [5.699, 8.436, 3.696], [0.21, 11.009, 0.253], [4.132, 1.22, 9.433], [3.382, 6.66, 6.462], [10.27, 3.852, 8.428], [4.687, 8.0, 0.911], [4.925, 3.976, 1.112], [5.303, 4.552, 6.062], [2.575, 8.442, 7.982], [10.252, 1.628, 2.162], [10.613, 7.924, 0.515]]}}, "structure_relaxed_by_dft": {"cubic_cell_side_angstrom": 11.132, "positions_angstrom": {"Al": [[1.674, 5.221, 7.628], [5.239, 9.444, 9.533], [10.993, 10.039, 8.422], [8.701, 6.296, 2.483], [8.553, 7.993, 5.116], [10.734, 7.735, 3.537], [1.088, 1.304, 8.719], [3.83, 10.012, 5.617]], "O": [[2.395, 2.375, 1.636], [10.441, 1.193, 0.6], [10.113, 9.128, 4.507], [9.412, 6.701, 4.154], [11.128, 4.957, 7.603], [2.249, 3.597, 3.99], [9.824, 7.736, 1.97], [0.909, 7.201, 0.61], [2.698, 6.788, 8.072], [2.767, 1.035, 8.637], [3.76, 9.212, 8.64], [4.774, 9.557, 4.304], [8.761, 2.004, 2.721], [8.53, 0.067, 4.5], [4.997, 6.976, 4.052], [7.226, 8.483, 4.187], [10.998, 0.578, 5.074], [2.229, 5.679, 5.975], [4.736, 2.672, 9.129], [6.249, 4.366, 0.29], [5.156, 2.59, 1.905], [7.905, 2.543, 5.184], [3.836, 1.013, 10.979], [1.684, 5.026, 1.907], [10.707, 9.523, 0.353], [0.412, 11.126, 9.763], [3.298, 7.338, 1.498], [2.615, 4.239, 8.694], [10.507, 0.07, 2.733], [0.541, 0.236, 7.39], [1.064, 8.829, 8.149], [4.1, 1.831, 4.346], [5.451, 6.874, 0.041], [5.091, 5.233, 9.214], [6.804, 1.689, 7.394], [1.215, 7.306, 3.203], [3.727, 4.023, 11.124], [6.621, 4.166, 6.88], [4.555, 9.282, 11.099], [4.751, 0.036, 6.525], [8.321, 7.995, 6.807], [9.757, 4.543, 9.786], [1.939, 1.981, 5.991], [0.087, 2.856, 2.572], [6.771, 8.774, 9.032], [9.788, 7.207, 10.456], [7.078, 5.939, 2.798], [7.191, 10.326, 7.106], [7.613, 5.968, 9.921], [3.991, 3.588, 6.202], [3.966, 0.335, 2.302], [9.083, 5.39, 1.056], [1.661, 11.075, 0.954], [5.696, 4.5, 4.509], [4.609, 5.077, 2.248], [9.004, 3.281, 7.527], [2.202, 10.533, 5.431], [4.853, 6.058, 6.526], [3.24, 8.323, 6.341], [0.089, 2.64, 8.819], [5.684, 8.467, 2.085], [5.381, 0.134, 9.0], [6.398, 1.021, 3.497], [9.34, 9.679, 8.502]], "Si": [[2.947, 0.905, 1.179], [7.644, 2.913, 6.758], [7.863, 1.461, 3.982], [4.924, 1.439, 3.022], [6.055, 0.276, 7.394], [1.858, 6.674, 1.84], [5.631, 5.641, 3.37], [6.128, 5.646, 10.402], [7.929, 9.108, 7.928], [9.064, 5.725, 10.612], [1.601, 3.507, 2.504], [3.069, 2.783, 5.128], [1.218, 0.53, 5.927], [10.043, 10.757, 4.221], [3.978, 4.075, 9.498], [5.703, 8.434, 3.694], [0.206, 11.001, 0.243], [4.133, 1.214, 9.421], [3.381, 6.663, 6.452], [10.266, 3.857, 8.412], [4.682, 8.002, 0.912], [4.913, 3.966, 1.113], [5.299, 4.552, 6.066], [2.579, 8.437, 7.986], [10.237, 1.621, 2.163], [10.602, 7.919, 0.51]]}}, "run_times": ["melt and quench on the learned potential PET-MAD-S 1.6, 6 runs (98 atoms): 2,923 to 3,448 s each on 4 vCPUs (Intel Xeon).", "r²SCAN+rVV10 relaxation in VASP, 6 runs (98 atoms): 267 to 419 s each on 16 vCPUs (AMD EPYC, Intel Xeon).", "r²SCAN response to a field in VASP, 4 runs (98 atoms): 733 to 1,367 s each on 16 vCPUs (AMD EPYC, Intel Xeon).", "r²SCAN+rVV10 force constants in VASP, 4 runs (98 atoms): 367 to 685 s each on 16 vCPUs (AMD EPYC, Intel Xeon).", "r²SCAN+rVV10 elastic constants in VASP, 6 runs (98 atoms): 720 to 1,055 s each on 16 vCPUs (AMD EPYC, Intel Xeon).", "HSE06 levels in VASP, 4 runs (98 atoms): 103 to 165 s each on 16 vCPUs (AMD EPYC, Intel Xeon).", "r²SCAN optical spectrum in VASP, 4 runs (98 atoms): 388 to 696 s each on 16 vCPUs (AMD EPYC, Intel Xeon).", "r²SCAN response to a field in VASP (again, by damped steps, as the Born charges had missed their sum rule), 3 runs (98 atoms): 892 to 2,773 s each on 16 vCPUs (AMD EPYC, Intel Xeon)."]}